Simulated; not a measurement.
{"formula": "Ba2TbInS5", "space_group": "Cmc2_1", "property": "refractive index and optical absorption", "method": {"name": "r²SCAN+rVV10 by independent particles, moved to HSE06's gap, without excitons, local fields, phonons or spin–orbit coupling", "program": "our DFT code", "known_error": "We have no test with 4f electrons held in the core, and in our tests on 54 other crystals with direct gaps over 1.2 eV, it missed the refractive index measured below the gap by 3% on average."}, "notes": ["The 4f electrons of Tb are held in the core, so every transition from or to them is missing, and the real crystal can absorb light below these onsets.", "Spin–orbit coupling, which is left out, may lower the onsets.", "The onsets share the error of HSE06's gap. In our tests on six semiconductors with 4f electrons in the core, HSE06's gap was narrower than the measured one, mostly an edge of absorption, by 0.35 eV on average and by up to 0.6.", "The remaining notes are on the crystal's structure and ground state.", "Tb is calculated as trivalent, with its 4f electrons held in the core, so their moment and levels are left out. Its PAW file is pslibrary's, regenerated with an added f projector that was set by agreement with VASP.", "The gap in r²SCAN+rVV10 is usually too narrow, but the 4f levels that are left out, above all Pr's and Tb's, can really lie inside a wide gap, and make the real one narrower still."], "values": {"refractive_index_at_long_wavelengths": 2.32, "electronic_permittivity": 5.38, "refractive_index_at_589_nm": 2.44, "refractive_index_at_589_nm_by_polarisation": {"along a": 2.47, "along b": 2.41, "along c": 2.45}, "birefringence_at_long_wavelengths": 0.042, "birefringence_at_589_nm": 0.053, "abbe_number": null, "onset_of_direct_absorption_at_1_per_μm_eV": 2.81, "onset_above_band_gap_eV": 0.12, "onset_of_direct_absorption_at_10_per_μm_eV": 3.86, "direct_absorption_at_589_nm_per_μm": 0, "efficiency_of_an_ideal_solar_cell_0.5_μm_thick_by_direct_absorption_percent": 6.9}, "structure": {"cell": {"a": 4.125, "b": 18.002, "c": 12.876}, "sites": [["Ba", "4a", 0, 0.115, 0], ["Ba", "4a", 0, 0.1338, 0.3706], ["Tb", "4a", 0, 0.2122, 0.6649], ["In", "4a", 0, 0.4515, 0.2411], ["S", "4a", 0, 0.0504, 0.6324], ["S", "4a", 0, 0.2894, 0.0266], ["S", "4a", 0, 0.3157, 0.3096], ["S", "4a", 0, 0.3583, 0.6822], ["S", "4a", 0, 0.4945, 0.9116]], "relaxed_in": "r²SCAN+rVV10", "starting_structure": "a calculated one from the Alexandria database"}, "ground_state": {"method": "r²SCAN+rVV10", "program": "our DFT code", "energy_above_hull_meV_per_atom": 5, "magnetic_order_without_4f_moments": "none"}, "notes_on_the_results": {"notes": ["Every transition is moved up by 0.58 eV, which makes the least direct gap 2.70 eV, as in HSE06. That is also its band gap.", "The transition across r²SCAN+rVV10's least direct gap, at Γ, is allowed: its Kane energy 2|p|²/m is 1.15 eV, as a mean over polarisations (0.00 along a, 3.4 along b and 0.00 along c). Another strong transition lies only 0.11 eV higher, and isn't counted.", "Some polarisation reaches 1 per μm at 2.72 eV, and at 2.86 eV all of them do, a spread of 0.14 eV. By axis, it is first reached at 2.85 eV along a, 2.72 eV along b and 2.86 eV along c.", "Up to 10 eV, the mean ε₂, smoothed by 0.1 eV, has a peak of 8.3 at 7.1 eV.", "The mean index rises by 0.1138 from 656 to 486 nm, for an Abbe number of 12.7, which doesn't count, since the crystal absorbs at or near those wavelengths.", "Sunlight (AM1.5G) offers 4.0 mA/cm² above the band gap of 2.70 eV, of which a film 500 nm thick on a mirror, with no reflection at its front, absorbs 3.1. With only the radiative loss of a perfect absorber with that gap, a film's efficiency would be 6.9%."]}, "run_times": {"this_property": ["Our DFT code, HSE06 single point with band energies (18 atoms, 20 k-points, bands at 3 k-points): 5.1 min on 16 vCPUs (Intel Xeon).", "Our DFT code, r²SCAN+rVV10 single point with independent-particle optics (18 atoms, 40 k-points, 20-point k-mesh for the optics, 190 bands, k·p interpolation between the k-points): 4.1 min on 4 vCPUs (Intel Xeon).", "Our DFT code, r²SCAN+rVV10 single point with independent-particle optics (18 atoms, 40 k-points, 1 k-point for the optics, 63 empty bands): 2.2 min on 4 vCPUs (Intel Xeon).", "Together these used 1.8 vCPU-hours."]}}